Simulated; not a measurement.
{"material": "amorphous Ho₀.₇Mg₀.₃O₁.₃₅ on Si₃Ge", "family": "amorphous insulators on silicon, germanium and other cubic channels", "design": {"channel": "Si3Ge", "host": "Ho", "guest": "Mg", "share": 0.3, "nitrogen": 0}, "what": "band alignment of amorphous Ho₀.₇Mg₀.₃O₁.₃₅ and Si₃Ge(001), as the mean of 10 stacks", "method": "A stack is periodic, with two abrupt interfaces on Si₃Ge(001), and has no native oxide, interlayer, hydrogen or fixed charge. The insulator has just enough extra anions to take the electrons of the faces' cut bonds. The channel is an unstrained, ordered cell of eight atoms, and not a random alloy. The insulator was melted and quenched between the faces by the learned potential PET-MAD, with every mass set to 25 u, under restraints that keep the channel whole, its back bonds free of anions, the anions apart and the film unpolarised. Then r²SCAN relaxed it for up to about eight steps at one k-point, with the channel's inner planes held, and lined up the two sides by the potentials at their atoms. The insulator's edges are medians over 6 cells of the glass alone, which PET-MAD quenched and r²SCAN relaxed. They are from PBE0 with 1/ε∞ of exact exchange, in one snapshot of PET-MAD's zero-point and 300 K vibrations. The channel's edges are HSE06's at r²SCAN's lattice, with the valence edge raised as spin–orbit coupling raises r²SCAN's. The code is our DFT code, but for the channel's lattice and spin–orbit shift and the glass's ε∞, which are VASP's. The optical permittivity is from r²SCAN in VASP.", "check_against_measurements": {"summary": "This method failed its check, against internal photoemission from one group on 12 channels and photoemission from seven groups on silicon. Between channels, a change in the insulator's conduction edge over the channel's valence edge was 0.68 eV off (root mean square), where 0.5 was allowed and predicting no change gives 0.70. A change of insulator was 0.69 eV off for electrons, against 0.64, and 0.87 for holes, against 0.92. Without silica, both were about twice as far off as predicting no change. Against internal photoemission, the conduction edges of insulators other than silica lay 0.5 eV too low on silicon, on average, and 0.5 eV too high on germanium. Barriers for holes were 0.7 eV too high on average, and Al₂O₃'s and HfO₂'s on silicon 0.9 to 2.3 eV too high. Nine of the alloy channels weren't compared, SiGe among them. The channel's gap, which the barrier for electrons subtracts, is unchecked, as are the density, the permittivity and the bonds.", "properties": {}}, "known_limit": "Where our DFT code holds a lanthanide's 4f shell in the core, it uses pslibrary's PAW files with an added f projector. That projector was set by agreement with VASP, so a repeat in VASP isn't wholly independent.", "caveats": ["The potential feels no long-range field, and it sets where the ions near the interface end up, and so the interface's dipole. Melting eight pairs again in r²SCAN moved their mean barriers by up to 0.7 eV, and the standard errors leave that out.", "A stack has a gap if r²SCAN gives it over 0.3 eV at its one k-point. The others are averaged in, and the mean is unsound if they are the majority.", "The learned potential treated Ho as Y. DFT has Ho with its 4f shell in the core, so the edges leave out any 4f levels.", "By our own rule, a cell is partly crystallised if its cations' strongest Bragg peak is over half a perfect crystal's. Glassy ones have 0.15 to 0.4 of it, and some lie between.", "The hybrid's gaps of these glasses can miss those of real films by about 2 eV either way. Silica's is 9.9 eV against a measured 8.9 (Afanas'ev and Stesmans, 2000)."], "percent_of_stacks_with_a_gap": 90.0, "channel_gap_ev": 0.915, "values": {"electron_barrier_ev": 1.825, "hole_barrier_ev": 2.802, "insulator_gap_ev": 5.542, "density_g_cm3": 7.188, "optical_permittivity": 3.555}, "standard_errors_of_sampling": {"electron_barrier_ev": 0.139, "hole_barrier_ev": 0.122, "insulator_gap_ev": 0.076, "density_g_cm3": 0.035, "optical_permittivity": 0.019}, "standard_deviation_between_stacks_ev": 0.375, "with_the_glass_edges_from": {"r2scan": {"electron_barrier_ev": 1.182, "hole_barrier_ev": 1.631}, "hse06": {"electron_barrier_ev": 1.483, "hole_barrier_ev": 2.322}, "dielectric_dependent_pbe0_at_rest": {"electron_barrier_ev": 1.91, "hole_barrier_ev": 2.905}}, "partly_crystallised_but_counted_with_the_rest": {"stacks": "0 of 10", "cells_of_the_glass": "0 of 6"}, "definitions": "The barrier for holes is the channel's valence edge less the insulator's, and that for electrons is the insulator's conduction edge less the channel's. By our own rule, the glass's valence edge passes over one filled level for every 20 anions, which in oxides usually puts it 0.2 to 0.7 eV under the highest, and with nitrogen can put it further. Its conduction edge passes over up to as many empty levels that are spread over fewer than ten atoms.", "run_times": ["r²SCAN and HSE06 on the channel's crystal in our DFT code (8 atoms): 120 s on 16 vCPUs (Intel Xeon).", "melt, quench and vibrations of the glass with PET-MAD, 6 runs (101 atoms): 1,040 to 2,885 s each on 4 vCPUs (AMD EPYC, Intel Xeon).", "r²SCAN relaxation of the glass in our DFT code, 6 runs (101 atoms): 132 to 506 s each on 16 vCPUs (AMD EPYC, Intel Xeon).", "levels of the glass in our DFT code, once with HSE06 and twice with dielectric-dependent PBE0, 6 runs (101 atoms): 210 to 585 s each on 16 vCPUs (AMD EPYC, Intel Xeon).", "melt and quench of the insulator on the channel with PET-MAD, 10 runs (224 atoms): 573 to 1,198 s each on 16 vCPUs (AMD EPYC, Intel Xeon).", "r²SCAN relaxation of the stack in our DFT code, 10 runs (224 atoms): 198 to 534 s each on 16 vCPUs (AMD EPYC, Intel Xeon)."]}